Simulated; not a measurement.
{"formula": "CuSeO4·5H2O", "space_group": "P-1", "property": "magnetic ground state among collinear orders", "method": {"name": "r²SCAN+U+rVV10 (U = 3 eV on Cu)", "program": "dft", "known_error": "It can choose the wrong order, or give one to a crystal that really has none, and on three antiferromagnets of divalent Cu in our tests, r²SCAN with a U made the strongest coupling 1.3 to 1.9 times the measured one. Its competing phases and elements may have used one too. Put on one zero, their energies agreed within 0.13 meV per atom in nine of ten, but about one magnetic run in fifty ended in another state."}, "notes": ["The moments are spins alone, and a site's is that within a sphere whose radius is about 0.4 of its atom's shortest bond.", "A label such as Cu1 counts that element's sites, in the structure's order.", "In our tests on ten oxides and oxychlorides of divalent Cu, the gap in r²SCAN with a U missed measured ones by 0.4 eV on average, and was from 1.0 too narrow to 0.4 too wide."], "caution": "Some of these results are doubtful; see the notes after them.", "values": {"magnetic_order": "ferromagnetic", "kind_of_order_is_decided_in_this_method": false, "net_moment_μB_per_formula_unit": 1.0, "magnetisation_T": 0.064, "site_moments_μB": {"Cu1": 0.79, "Cu2": 0.78}, "list_of_orders": [{"order": "spins opposed in none of the Cu1–Cu2 pairs at 5.50 Å, all of the Cu1–Cu1 pairs at 6.07 Å and all at 6.11 Å", "energy_meV_per_magnetic_atom": -0.1}, {"order": "spins opposed in none of the Cu1–Cu2 pairs at 5.50 Å, none of the Cu1–Cu1 pairs at 6.07 Å and all at 6.11 Å", "energy_meV_per_magnetic_atom": -0.1}, {"order": "spins opposed in half of the Cu1–Cu2 pairs at 5.50 Å, all of the Cu1–Cu1 pairs at 6.07 Å and all at 6.11 Å", "energy_meV_per_magnetic_atom": -0.1}, {"order": "spins opposed in all of the Cu1–Cu2 pairs at 5.50 Å, all of the Cu1–Cu1 pairs at 6.07 Å and all at 6.11 Å", "energy_meV_per_magnetic_atom": -0.1}, {"order": "parallel spins", "energy_meV_per_magnetic_atom": 0}]}, "structure": {"cell": {"a": 6.072, "b": 6.112, "c": 10.617, "alpha": 77.07, "beta": 82.06, "gamma": 72.68}, "sites": [["Cu", "1a", 0, 0, 0], ["Cu", "1g", 0, 0.5, 0.5], ["H", "2i", 0.0803, 0.1851, 0.7045], ["H", "2i", 0.1254, 0.3038, 0.086], ["H", "2i", 0.15, 0.6367, 0.888], ["H", "2i", 0.2292, 0.6063, 0.6475], ["H", "2i", 0.2257, 0.7815, 0.5116], ["H", "2i", 0.3233, 0.1851, 0.8694], ["H", "2i", 0.3005, 0.9105, 0.3066], ["H", "2i", 0.3239, 0.1752, 0.6248], ["H", "2i", 0.3373, 0.089, 0.3805], ["H", "2i", 0.4207, 0.9022, 0.8896], ["Se", "2i", 0.3849, 0.5093, 0.2147], ["O", "2i", 0.0144, 0.7277, 0.9346], ["O", "2i", 0.1561, 0.2084, 0.6175], ["O", "2i", 0.1337, 0.6924, 0.5754], ["O", "2i", 0.2059, 0.7736, 0.1836], ["O", "2i", 0.2816, 0.0366, 0.8907], ["O", "2i", 0.332, 0.3843, 0.3651], ["O", "2i", 0.3477, 0.4639, 0.8001], ["O", "2i", 0.3703, 0.3462, 0.1135], ["O", "2i", 0.3728, 0.9209, 0.3808]], "relaxed_in": "r²SCAN+U+rVV10 (U = 3 eV on Cu)", "starting_structure": "a measured one from the Crystallography Open Database"}, "ground_state": {"method": "r²SCAN+U+rVV10", "program": "dft", "energy_above_hull_meV_per_atom": 0}, "notes_on_the_results": {"notes": ["By their coarse meshes of k-points, the list's energies can be several meV off.", "The lowest orders that were compared lie within 1 meV per magnetic atom of each other, so in this method the crystal would order only below about 10 K, if at all, unless other pairs of spins couple more strongly.", "The magnetic order is undecided, since the lowest states are too close to rank with confidence. One of them has opposed spins and no net moment, and the values are for another.", "No state is clearly lower than this one, of those found from 13 collinear starts. The list's distances and energies, per Cu, are from rougher runs with fewer k-points, on the structure relaxed from parallel spins. With the full k-points, and relaxed only where that promised a gain, the best other state lies 0.1 meV per Cu lower. That is so slight that parallel spins are shown by convention. In the rougher runs, an opposed order at −0.1 meV per Cu has a gap in r²SCAN+U+rVV10 that is 0.07 eV wider than parallel spins'. The list leaves out further states, from −0.1 up.", "The electrons with a U may settle in several states, and this is the lowest that a search found in this cell."]}}